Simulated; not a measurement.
{"formula": "ScAl3N4", "space_group": "Cm", "property": "Seebeck coefficient against doping and temperature", "of": {"carriers": "electrons"}, "method": {"name": "Boltzmann equation at a constant relaxation time, on HSE06's bands with spin–orbit coupling, as our own script fitted them to its levels and r²SCAN's", "program": "The DFT code and BoltzTraP2 26.3.1"}, "notes": ["BoltzTraP2 interpolated the bands from 414 k-points that symmetry leaves distinct, and misses further points near the edges by about 1 meV.", "Each mass is that of one parabolic band with as many electrons and the same conductivity or Seebeck coefficient.", "The values without an axis are for grains of all orientations side by side. In so low a symmetry the axes are the conductivity's principal ones, which are found anew at each doping and temperature.", "While one sign of carrier conducts, the coefficient depends on how the relaxation time changes with energy, and not on its length. The second set of values has scattering in proportion to the density of states, which in doped crystals missed measurements by more, nearly always falling short, and sometimes had the wrong sign.", "Doping only moves the Fermi level in the static crystal's bands, which is crude at 10²¹ per cm³. Phonon drag and polarons are left out, and whether the crystal can be so doped or so heated isn't calculated.", "The remaining notes are on the crystal's structure and ground state.", "The gap in r²SCAN is typically 20 to 30% too narrow, by our tests."], "caution": "Some of these results are doubtful; see the notes after them.", "values": {"net_doping_per_cm3": [1e+18, 1e+19, 1e+20, 1e+21], "seebeck_coefficient_microvolt_per_K": {"300 K": [-348, -163, -50, -59], "600 K": [-448, -256, -124, -103], "900 K": [-551, -359, -207, -136]}, "seebeck_coefficient_with_scattering_by_density_of_states_microvolt_per_K": {"300 K": [-298, -123, -15, 21], "600 K": [-386, -195, -36, 72], "900 K": [-451, -256, -81, 53]}, "seebeck_coefficient_by_axis_microvolt_per_K": {"best conducting": {"300 K": [-349, -164, -53, -60], "600 K": [-452, -262, -133, -107], "900 K": [-562, -370, -220, -144]}, "second": {"300 K": [-348, -163, -48, -66], "600 K": [-446, -255, -122, -110], "900 K": [-549, -357, -208, -142]}, "third": {"300 K": [-347, -162, -48, -47], "600 K": [-444, -252, -114, -83], "900 K": [-538, -345, -186, -112]}}, "conductivity_over_relaxation_time_1e18_per_ohm_m_s": {"300 K": [0.086, 0.85, 7.6, 35], "600 K": [0.08, 0.79, 6.5, 32], "900 K": [0.062, 0.6, 5.0, 28]}, "conductivity_over_relaxation_time_by_axis_1e18_per_ohm_m_s": {"best conducting": {"300 K": [0.093, 0.93, 8.6, 46], "600 K": [0.088, 0.87, 7.5, 42], "900 K": [0.07, 0.69, 5.9, 37]}, "second": {"300 K": [0.092, 0.91, 8.0, 38], "600 K": [0.085, 0.84, 6.8, 35], "900 K": [0.065, 0.63, 5.3, 31]}, "third": {"300 K": [0.073, 0.72, 6.1, 22], "600 K": [0.067, 0.66, 5.2, 20], "900 K": [0.05, 0.48, 3.9, 18]}}, "fermi_level_above_the_conduction_band_bottom_eV": {"300 K": [-0.04, 0.04, 0.23, 0.43], "600 K": [-0.13, 0.0, 0.18, 0.4], "900 K": [-0.28, -0.09, 0.12, 0.36]}, "conductivity_mass_in_electron_masses": {"300 K": [0.33, 0.33, 0.37, 0.8], "600 K": [0.35, 0.36, 0.43, 0.87], "900 K": [0.46, 0.47, 0.56, 0.99]}, "seebeck_mass_in_electron_masses": {"300 K": [0.32, 0.32, 0.36, 2.0], "600 K": [0.35, 0.36, 0.51, 1.9], "900 K": [0.52, 0.54, 0.73, 1.8]}, "highest_power_factor_over_relaxation_time_1e10_W_per_m_K2_s": {"300 K": 12, "600 K": 34, "900 K": 53}, "doping_at_that_power_factor_per_cm3": {"300 K": 1e+21, "600 K": 1e+21, "900 K": 1e+21}, "seebeck_coefficient_at_that_power_factor_microvolt_per_K": {"300 K": -59, "600 K": -103, "900 K": -136}, "with_a_coefficient_of_at_least_100_microvolt_per_K": {"highest_power_factor_over_relaxation_time_1e10_W_per_m_K2_s": {"300 K": 2.3}, "doping_at_that_power_factor_per_cm3": {"300 K": 1e+19}, "seebeck_coefficient_at_that_power_factor_microvolt_per_K": {"300 K": -137}}, "gap_of_these_bands_eV": 5.03}, "structure": {"cell": {"a": 11.564, "b": 3.205, "c": 5.596, "beta": 118.94}, "sites": [["Sc", "2a", 0, 0, 0], ["Al", "2a", 0.2402, 0, 0.8994], ["Al", "2a", 0.4946, 0, 0.4882], ["Al", "2a", 0.7479, 0, 0.4151], ["N", "2a", 0.052, 0, 0.6956], ["N", "2a", 0.3007, 0, 0.2941], ["N", "2a", 0.5628, 0, 0.2479], ["N", "2a", 0.7946, 0, 0.7943]], "relaxed_in": "r²SCAN", "starting_structure": "an ordered model of a disordered alloy, made by putting other elements into a structure from the Materials Project or the Crystallography Open Database and relaxing it with the learned potential PET-OMat"}, "ground_state": {"method": "r²SCAN", "program": "dft", "energy_above_hull_meV_per_atom": 157, "magnetic_order": "none"}, "notes_on_the_results": {"notes": ["The bands are r²SCAN's, corrected by a fit to HSE06's own levels at 73 k-points. Near the edges the fit misses a point that is left out of it by about 5 meV, on average.", "The bands have a gap of 5.03 eV, against a gap of 4.26 eV in r²SCAN with spin–orbit coupling.", "Within 0.3 eV of their bottom, the conduction bands have minima at Γ (one valley).", "The highest power factor is sought among the dopings of 10¹⁷ to 10²¹ per cm³ that give the coefficient the carriers' own sign, and leave the Fermi level within 0.5 eV of the gap. At 300, 600 and 900 K it is still rising at one of those limits. At 300 K its coefficient is under 100 μV/K in size, so the carriers' own conduction of heat would leave a poor thermoelectric."], "on_the_method": {"known_error": "In our only tests with gaps over 1 eV in r²SCAN, on three oxides and TiCoSb, whose gaps reach 2.2 eV, it fell short of all 14 measured coefficients, typically by a third."}}, "run_times": {"this_property": ["r²SCAN+SOC single point with band energies, 5 runs (8 atoms, 96 k-points): from 7 s (bands at 25 k-points) to 20 s (bands at 226 k-points) on 16 vCPUs (AMD EPYC), summing to 58 s.", "r²SCAN+SOC single point with band energies (8 atoms, 96 k-points, bands at 14 k-points): 15 s on 4 vCPUs (AMD EPYC).", "Gaussian-process model of a hybrid's correction to the bands, 3 runs: 3 to 5 s each on 4 vCPUs (AMD EPYC), summing to 12 s.", "HSE06+SOC single point with band energies, 2 runs (8 atoms, 72 k-points, light settings): 47 s (bands at 20 k-points) and 50 s (bands at 28 k-points) on 16 vCPUs (AMD EPYC).", "BoltzTraP2, band interpolation and Boltzmann transport (8 atoms, 20 bands, 414 irreducible k-points): 21 s on 4 vCPUs (AMD EPYC).", "BoltzTraP2, band interpolation and search for valleys (8 atoms, 20 bands, 414 irreducible k-points): 7 s on 4 vCPUs (AMD EPYC).", "Together these used 45 vCPU-minutes."]}}